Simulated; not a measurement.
{"formula": "MnPd6As", "space_group": "P4/mmm", "property": "magnetic moments under pressure", "method": {"name": "r²SCAN, from cells of slightly less and more volume with the shape and atoms relaxed, at 0 K", "program": "dft", "known_error": "In our tests of r²SCAN on three strongly magnetic metals, the net moment's fall with pressure was within 12% of the measured one in two of them, but three times too small in YFe₂, and in 29 crystals whose d ln m/d ln V was 1 or more, another meta-GGA found no magnetic order in half, and typically differed by a factor of two in the rest."}, "notes": ["The remaining notes are on the crystal's structure and ground state.", "r²SCAN can give a metal moments that are too large, or that the real one lacks, and can choose the wrong order."], "values": {"log_moment_slope_with_log_volume": 0.12, "hydrostatic_bulk_modulus_GPa": 167}, "structure": {"cell": {"a": 3.9, "c": 7.873}, "sites": [["Mn", "1a", 0, 0, 0], ["Pd", "1c", 0.5, 0.5, 0], ["Pd", "1d", 0.5, 0.5, 0.5], ["Pd", "4i", 0, 0.5, 0.2507], ["As", "1b", 0, 0, 0.5]], "relaxed_in": "r²SCAN", "starting_structure": "a calculated one from the Alexandria database"}, "ground_state": {"method": "r²SCAN", "program": "dft", "energy_above_hull_meV_per_atom": 105, "magnetic_order": "ferromagnetic"}, "notes_on_the_results": {"notes": ["With 2% less and more volume (steps of 0.02 in ln V), and the shape and atoms relaxed, in the same magnetic order, the pressure changes by +3.51 and −3.15 GPa, which is a bulk modulus of 167 GPa. Each 1% of volume changes a by 0.32% and c by 0.36%.", "The integral of the spin density's size, which is 0.68 μB per atom, changes by −0.26% when squeezed and by +0.23% when stretched, so d ln m/d ln V is 0.12. The net moment changes by −0.016 and +0.013 μB per formula unit."]}, "run_times": {"this_property": ["r²SCAN relaxation in a fixed cell, 7 runs (8 atoms, 810 k-points, spin-polarised): from 20 s (1 step) to 35 s (3 steps) on 16 vCPUs (Intel Xeon), summing to 2.8 min."]}}